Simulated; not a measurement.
{"formula": "Ba6AsTe2I3", "space_group": "C2/m", "property": "relaxed structure and formation energy", "method": {"name": "r²SCAN+rVV10", "program": "dft"}, "notes": ["A learned potential took the relaxation's first steps, and DFT finished it. No distortion of lower symmetry was looked for, except any that an order of spins or orbitals brings, so the crystal may be unstable against one.", "The values with spin–orbit coupling rest on a further run, with no atom moved. All the others leave it out.", "The hull is built from a list of measured and predicted phases of these elements, in the same method. Most of those were relaxed by a learned potential and then loosely by DFT, which in a few left the potential's cell as it was.", "The states at the Fermi level are averaged over about 0.1 eV.", "A label such as Ba1 counts that element's sites, in the structure's order.", "Our list of phases has no other structure of this formula, so none was compared."], "values": {"formation_energy_eV_per_atom": -1.845, "energy_above_hull_meV_per_atom": 0, "cohesive_energy_eV_per_atom": 3.99, "band_gap_eV": 0.0, "states_at_fermi_level_per_eV_per_atom": 0.39, "unenhanced_sommerfeld_coefficient_mJ_per_K2_per_mol_of_atoms": 0.92, "density_g_per_cm3": 5.08, "volume_Å3_per_atom": 41.82, "magnetic_order": "none", "formation_energy_with_spin_orbit_eV_per_atom": -1.837, "band_gap_with_spin_orbit_eV": 0.0, "states_at_fermi_level_with_spin_orbit_per_eV_per_atom": 0.39, "dimensions_of_bonding": 3, "is_polar": false, "nearest_neighbours_Å": {"Ba–As": 3.23, "Ba–Te": 3.42, "Ba–I": 3.54}, "neighbours": {"Ba1": "1 As at 3.25 Å, 2 Te at 3.43 Å and 3 I (2 at 3.58 and 1 at 3.69 Å) [BaAsTe₂I₃ octahedron, angles 86 to 95°]", "Ba2": "1 As at 3.23 Å, 2 Te at 3.42 Å and 3 I (1 at 3.54, 1 at 3.55 and 1 at 3.65 Å) [BaAsTe₂I₃ octahedron, angles 84 to 95°]", "As": "6 Ba (4 at 3.23 and 2 at 3.25 Å)", "Te": "6 Ba (4 at 3.42 and 2 at 3.43 Å)", "I1": "6 Ba (4 at 3.54 and 2 at 3.69 Å)", "I2": "6 Ba (2 at 3.55, 2 at 3.58 and 2 at 3.65 Å)"}, "lowest_mixture_of_other_formulas": [{"formula": "Ba8AsTe3I4", "space_group": "R-3m", "share_of_atoms": 0.8, "formation_energy_eV_per_atom": -1.851, "structure_is_from": "Alexandria"}, {"formula": "Ba6As2TeI3", "space_group": "C2/m", "share_of_atoms": 0.2, "formation_energy_eV_per_atom": -1.808, "structure_is_from": "Alexandria"}], "energy_above_that_mixture_meV_per_atom": -3}, "structure": {"cell": {"a": 8.522, "b": 14.704, "c": 8.492, "beta": 109.41}, "sites": [["Ba", "4i", 0.2401, 0, 0.7722], ["Ba", "8j", 0.2326, 0.1584, 0.2237], ["As", "2a", 0, 0, 0], ["Te", "4g", 0, 0.3343, 0], ["I", "2d", 0, 0.5, 0.5], ["I", "4h", 0, 0.1727, 0.5]], "relaxed_in": "r²SCAN+rVV10", "before_relaxation": {"source": "a calculated one from the Alexandria database", "space_group": "C2/m", "cell": {"a": 8.596, "b": 14.864, "c": 8.665, "beta": 109.26}, "sites": [["Ba", "4i", 0.2414, 0, 0.7766], ["Ba", "8j", 0.2317, 0.1582, 0.2208], ["As", "2a", 0, 0, 0], ["Te", "4g", 0, 0.3339, 0], ["I", "2d", 0, 0.5, 0.5], ["I", "4h", 0, 0.1713, 0.5]]}}, "notes_on_the_results": {"notes": ["Through its 1 As, 2 Te and 3 I, each Ba shares edges with 12 Ba, and corners with 6 Ba (Ba–As/Te/I–Ba 173 to 180°).", "The formation energy is relative to bcc Ba, grey As, trigonal Te and solid I₂.", "The relaxed crystal is itself among the listed phases, one from Alexandria.", "No moments survive from a start with parallel spins."], "on_the_method": {"known_error": "On compounds with a large volume per atom in our tests, it missed measured formation enthalpies by 0.06 eV per atom and volumes by 1.7% on average. Its competing phases and elements may have used any of our builds. Put on one zero, their energies agreed within 0.13 meV per atom in nine of ten, but about one magnetic run in fifty ended in another state."}}, "run_times": {"relaxation_and_ground_state": ["The learned potential PET-MAD, first guess at the structure, which DFT may not use (12 atoms): 25 s on 4 vCPUs (AMD EPYC).", "r²SCAN+rVV10 single point (12 atoms, 3×3×3 k-mesh, spin-polarised): 37 s on 4 vCPUs (Intel Xeon).", "r²SCAN+rVV10 single point, 2 runs (12 atoms, 80 k-points, light settings): 6 s and 9 s (spin-polarised) on 16 vCPUs (AMD EPYC).", "r²SCAN+rVV10 relaxation, 2 runs (12 atoms): 13 s (192 k-points, 2 steps) and 18 s (84 k-points, 6 steps) on 16 vCPUs (AMD EPYC).", "r²SCAN+rVV10 single point with band energies (12 atoms, 96 k-points, bands at 160 k-points): 62 s on 16 vCPUs (Intel Xeon).", "r²SCAN+rVV10 single point with density of states (12 atoms, 36 k-points, 288-point k-mesh for the density of states): 27 s on 16 vCPUs (Intel Xeon).", "r²SCAN+rVV10+SOC single point with density of states (12 atoms, 36 k-points, 288-point k-mesh for the density of states): 66 s on 16 vCPUs (AMD EPYC).", "Together these used 58 vCPU-minutes."]}}